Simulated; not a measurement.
{"formula": "K2Ti6O13", "space_group": "C2/m", "property": "relaxed structure and ground state", "method": {"name": "HSEsol", "program": "dft", "in_general": "The crystal is relaxed with density functional theory in a plane-wave PAW code, using HSEsol, a hybrid of PBEsol with a quarter of exact exchange at short range, with spin. DFT starts from a learned potential's guess (PET-MAD or PET-OMat) where that lies near the starting structure, and from the starting structure too where the guess goes far. A few collinear magnetic orders are tried wherever a moment survives, and the relaxation keeps the starting symmetry unless such an order lowers it. All this is at 0 K, for perfectly ordered crystals, without zero-point energy, spin–orbit coupling, a Hubbard U or long-range dispersion forces. Here r²SCAN relaxes each crystal first and searches its magnetic orders. HSEsol then relaxes it again on a coarser k-mesh, and its energy is corrected to the usual mesh by the change that r²SCAN shows between the two. In HSE06, where we tested it, that leaves an error of about 2 meV per atom in an insulator, and up to 20 in a metal. Where both functionals give a crystal no moments and a gap of over 0.15 eV, and r²SCAN shows that the coarser mesh displaces its structure, that is corrected in the same way.", "caveats": ["HSEsol keeps HSE06's screening length, which HSE06's authors chose partly by its agreement with 13 solids' measured band gaps, and this crystal may have been among them."]}, "structure": {"cell": {"a": 15.489, "b": 3.753, "c": 9.035, "beta": 99.81}, "sites": [["K", "4i", 0.4546, 0, 0.2464], ["Ti", "4i", 0.1145, 0, 0.0963], ["Ti", "4i", 0.1712, 0, 0.4372], ["Ti", "4i", 0.2321, 0, 0.7762], ["O", "2a", 0, 0, 0], ["O", "4i", 0.078, 0, 0.2908], ["O", "4i", 0.135, 0, 0.6158], ["O", "4i", 0.167, 0, 0.9155], ["O", "4i", 0.2386, 0, 0.2407], ["O", "4i", 0.2962, 0, 0.5719], ["O", "4i", 0.3579, 0, 0.887]], "relaxed_in": "HSEsol", "starting_structure": "a measured one from the Crystallography Open Database", "before_relaxation": {"space_group": "C2/m", "cell": {"a": 15.582, "b": 3.82, "c": 9.112, "beta": 99.76}, "sites": [["K", "4i", 0.454, 0, 0.2474], ["Ti", "4i", 0.1142, 0, 0.098], ["Ti", "4i", 0.1716, 0, 0.4386], ["Ti", "4i", 0.2325, 0, 0.7762], ["O", "2a", 0, 0, 0], ["O", "4i", 0.0764, 0, 0.291], ["O", "4i", 0.133, 0, 0.616], ["O", "4i", 0.1677, 0, 0.917], ["O", "4i", 0.237, 0, 0.237], ["O", "4i", 0.2964, 0, 0.572], ["O", "4i", 0.3591, 0, 0.891]]}}, "values": {"volume_Å3_per_atom": 12.32, "density_g_per_cm3": 3.68, "formation_energy_eV_per_atom": -3.151, "band_gap_eV": 4.59, "least_direct_gap_eV": 4.66, "magnetic_order": "none"}, "measured": ["Measured at an unlisted temperature: a = 15.582 Å, b = 3.820 Å, c = 9.112 Å and β = 99.76° (Cid-Dresdner and Buerger, Zeitschrift für Kristallographie 117, 411, 1962; COD 9008090). The relaxed volume is 3.2% smaller. In the measured cell, the relaxed fractional coordinates put every atom within 0.04 Å of its measured place."], "notes_on_the_results": {"notes": ["Relaxed K₂Ti₆O₁₃: space group C2/m, 21 atoms in the primitive cell, 12.32 Å³ per atom, 3.68 g/cm³", "Neighbours: K has 8 O at 2.66 to 3.08 Å [3 more O at 3.33 to 3.34 Å]. Ti1, Ti2 and Ti3 have 6 O at 1.74 to 2.24 Å [TiO₆ octahedron, uneven bonds, angles 77 to 109°]. O1 has 2 Ti at 1.84 Å (180° apart) and 4 K at 3.08 Å. O2 and O3 have 2 Ti at 1.78 to 1.94 Å (110 to 111° apart) and 2 K at 2.66 to 2.75 Å. O4 has 2 Ti at 1.74 and 1.94 Å (170° apart) and 2 K at 2.88 Å. O5 and O6 have 4 Ti at 1.94 to 2.24 Å. O7 has 3 Ti (2 at 1.92 and 1 at 2.03 Å). The shortest Ti–Ti distance is 3.05 Å, K–Ti 3.42 Å and K–K 3.75 Å.", "Formation energy: −3.151 eV per atom, from bcc K (space group Im-3m), ω-Ti (space group P6/mmm, ferrimagnetic in the lowest state that our search found in HSEsol, unlike the real metal; HSEsol puts this form 27 meV per atom lower than hcp Ti) and O₂ molecules.", "Magnetism: no moments.", "r²SCAN had relaxed the crystal to 12.69 Å³ per atom.", "Band gap (HSEsol): 4.59 eV, indirect, from the zone-boundary point k = (0.5, 0.5, −0.5) to Γ. The least direct gap is 4.66 eV, at a point near k = (1, 0.38, 0). On this structure r²SCAN's gap is 3.41 eV, and its least direct gap is 3.50 eV. Here k is in the reciprocal axes of the conventional cell."]}, "run_times": {"this_calculation": ["r²SCAN single point, 2 runs (21 atoms): 7 s (15 k-points) and 17 s (36 k-points, spin-polarised) on 4 vCPUs.", "r²SCAN single point, 2 runs (21 atoms, 150 k-points): 10 to 12 s each on 16 vCPUs.", "r²SCAN relaxation (21 atoms, 36 k-points, 6 steps): 9 s on 16 vCPUs (AMD EPYC).", "HSEsol relaxation (21 atoms, 15 k-points, 5 steps): 4.7 min on 16 vCPUs (AMD EPYC).", "r²SCAN single point with band energies, 2 runs (21 atoms, 36 k-points): 5 s (bands at 45 k-points) and 9 s (bands at 89 k-points) on 16 vCPUs (AMD EPYC).", "HSEsol single point with band energies (21 atoms, 25 k-points, bands at 6 k-points): 2.1 min on 16 vCPUs (Intel Xeon).", "Together these used 2.0 vCPU-hours."]}}